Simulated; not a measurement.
{"molecule": "ZrCp(NMe2)2", "what": "The cross section and rate for the ionisation of (cyclopentadienyl)bis(dimethylamido)zirconium by electrons, with its polarisability, in the gas", "formula": "C9H17N2Zr", "ligands": {"Cp": "cyclopentadienyl", "NMe2": "dimethylamido"}, "about": "Each species is calculated as one molecule in vacuum, in its lowest form found. Molecules are chosen to fill series, and some have never been made.", "series": ["The ions of MCp(NMe2)2, in the gas", "The ions of Zr(NMe2)2X, in the gas", "The ions of ZrCpX2, in the gas", "The ions of ZrCp(NMe2)ₙ, in the gas"], "method": {"structure": "The lowest form found of the neutral, a doublet, from starts that the learned potential OrbMol-v2 proposed. It was relaxed in ωB97X-D3(BJ), in PySCF.", "cross_section": "The binary-encounter-Bethe (BEB) model of Kim and Rudd (Phys. Rev. A 50, 3954), a formula with no fitted constant, on the binding and kinetic energies of Hartree–Fock orbitals from PySCF 2.15.1. Those are in def2-TZVP. The level with the largest share (99%) of the orbital that ωB97X-D3(BJ)'s ion lacks is moved to ωB97M-V's vertical ionisation energy, as is any that lies above that, and the others keep Hartree–Fock's energies, which are often too deep. The rates depend strongly on those levels, so they're rougher than the peak. It's the total over all the ions that a collision gives, but leaves out excitation followed by autoionisation. Orbitals of like energies are listed together. Atoms beyond Ne have that basis uncontracted, and SBKJC core potentials, after Huo and Kim (Chem. Phys. Lett. 319, 576). Ionisation from those cores is left out.", "on_G₀W₀'s_levels": "The same sum, on ωB97X-D3(BJ)'s orbitals in that basis, with their binding energies from PySCF's G₀W₀ (density-fitted, by analytic continuation), and with no level moved. Each estimates a band of the photoelectron spectrum, without spin–orbit coupling, though beyond about 20 eV a real band often breaks up into satellites. Levels that DFT puts deeper than 40 eV only keep DFT's energies, and are marked so. A level's make-up is Löwdin's, in the free atoms' orbitals. Each spin has levels of its own, which only roughly stand for the ion's multiplets.", "dipole_and_polarisability": "ωB97M-V without its VV10 term, in PySCF, with all electrons in x2c-TZVPPall and diffuse functions. The polarisability is the electronic part alone, from the dipole in small static fields."}, "checks_against_measurements": ["On 1 measured peak cross section of a transition metal's compound, BEB on Hartree–Fock's levels is off by 0.30 Å² (2.0%), but that is too few to judge. BEB on G₀W₀'s levels is off by 9.7%.", "The rates, and the cross sections away from the peak, aren't checked.", "On 23 measured first photoelectron bands of transition metals' compounds (mostly closed shells), G₀W₀ is off by a mean of 0.25 eV (2.6%) and at most 0.7 eV, which passes the limit of 5% that was set beforehand. Their deeper levels aren't checked.", "On 16 measured polarisabilities (of hydrides, halides, three metallocenes and OsO4), ωB97M-V is off by a mean of 0.31 Å³ (3.6%), which passes the limit of 6% that was set beforehand, as do its trends. It had no case like this one, so this counts as unchecked."], "vertical_ionisation_energy_eV": {"ωB97M-V": 5.4, "PBE0-D3(BJ)": 5.37, "r²SCAN-D4": 5.38, "B2GP-PLYP-D3(BJ)": 5.29}, "Hartree–Fock_orbitals_[binding_eV,kinetic_eV,electrons]": [[6.7, 31.0, 1, "moved to the ionisation energy"], [8.6, 37.2, 2], [9.1, 31.1, 2], [9.1, 37.5, 2], [9.3, 30.4, 1], [9.3, 34.0, 1], [11.9, 42.0, 3], [12.1, 41.1, 1], [13.4, 33.8, 2], [13.8, 33.7, 2], [14.4, 27.7, 4], [14.4, 35.1, 4], [14.5, 28.8, 2], [15.1, 34.1, 4], [15.9, 33.6, 4], [16.4, 27.1, 4], [16.6, 26.7, 2], [17.0, 27.2, 2], [19.3, 25.8, 2], [20.2, 35.5, 4], [22.0, 39.8, 4], [25.5, 36.7, 4], [26.3, 41.2, 4], [31.3, 46.3, 4], [31.9, 40.2, 2], [38.8, 41.6, 1], [40.2, 39.8, 3], [40.8, 39.9, 2], [67.3, 27.6, 2], [305.8, 435.9, 18], [422.0, 601.9, 4]], "BEB_cross_section_Å²": {"8 eV": 0.744, "10 eV": 1.84, "12 eV": 3.52, "15 eV": 6.36, "20 eV": 12.7, "30 eV": 22.1, "50 eV": 29.9, "70 eV": 31.5, "100 eV": 30.6, "200 eV": 24.2, "500 eV": 14.1, "1000 eV": 8.57}, "its_peak": {"eV": 73, "Å²": 31.5}, "BEB_rate_coefficient_for_Maxwellian_electrons_m³_per_s": {"kT = 2 eV": {"value": 2.5e-15, "with_the_methods'_highest_and_lowest_ionisation_energies": [2.5e-15, 2.7e-15]}, "kT = 3 eV": {"value": 1.2e-14, "with_the_methods'_highest_and_lowest_ionisation_energies": [1.2e-14, 1.2e-14]}, "kT = 5 eV": {"value": 5.4e-14, "with_the_methods'_highest_and_lowest_ionisation_energies": [5.4e-14, 5.5e-14]}, "kT = 10 eV": {"value": 2.4e-13, "with_the_methods'_highest_and_lowest_ionisation_energies": [2.4e-13, 2.4e-13]}}, "on_G₀W₀'s_levels": {"G₀W₀_levels_[binding_eV,kinetic_eV,electrons,make-up]": [[5.4, 30.4, 1, "76% Zr 4d"], [7.8, 40.3, 2, "67% N 2p"], [8.2, 39.6, 2, "62% N 2p"], [8.8, 32.8, 3, "82% C 2p"], [9.0, 31.0, 1, "84% C 2p"], [10.7, 43.0, 3, "43% N 2p, 21% C 2p"], [10.9, 42.6, 1, "43% N 2p, 20% C 2p"], [12.6, 34.3, 2, "53% C 2p, 34% H 1s"], [13.0, 35.9, 6, "68% C 2p, 24% H 1s"], [13.3, 30.9, 2, "78% C 2p"], [13.5, 30.8, 8, "67% C 2p, 29% H 1s"], [14.7, 34.7, 3, "48% C 2p, 28% N 2p"], [14.9, 33.7, 1, "49% C 2p, 26% N 2p"], [15.1, 27.9, 4, "52% C 2p, 25% H 1s"], [15.3, 27.1, 2, "52% C 2p, 26% H 1s"], [15.7, 27.3, 2, "51% C 2p, 24% H 1s"], [17.4, 26.2, 2, "56% C 2p, 30% H 1s"], [17.9, 36.3, 4, "48% C 2p, 25% C 2s"], [19.6, 40.8, 4, "32% H 1s, 24% C 2p"], [22.5, 39.9, 8, "51% C 2s, 22% H 1s"], [26.6, 47.3, 2, "38% N 2s, 30% C 2s"], [26.7, 44.5, 3, "42% C 2s, 24% N 2s"], [26.8, 41.2, 1, "51% C 2s, 20% C 2p"], [34.8, 40.4, 2, "96% Zr 4p"], [35.4, 39.9, 4, "94% Zr 4p"], [59.3, 27.7, 2, "95% Zr 4s", "DFT's"], [279.8, 435.5, 18, "99% C 1s", "DFT's"], [391.1, 601.4, 4, "100% N 1s", "DFT's"]], "BEB_cross_section_Å²": {"8 eV": 0.768, "10 eV": 2.41, "12 eV": 4.45, "15 eV": 8.29, "20 eV": 16.0, "30 eV": 26.6, "50 eV": 34.8, "70 eV": 36.3, "100 eV": 34.9, "200 eV": 27.3, "500 eV": 15.8, "1000 eV": 9.54}, "its_peak": {"eV": 70, "Å²": 36.3}, "BEB_rate_coefficient_for_Maxwellian_electrons_m³_per_s": {"kT = 2 eV": 3.1e-15, "kT = 3 eV": 1.5e-14, "kT = 5 eV": 6.8e-14, "kT = 10 eV": 2.9e-13}, "agreement": "Its first level, at 5.45 eV, is 1% above ωB97M-V's vertical ionisation energy. Its peak is 15% above that on Hartree–Fock's levels, and its rate at kT = 3 eV is 25% above theirs."}, "in_ωB97M-V": {"dipole_moment_D": 0.65, "mean_polarisability_Å³": 25.3}, "atoms_in_ωB97X-D3(BJ)_Å": "Zr 0.000 0.000 0.000; C -2.431 -0.675 -0.290; C -2.417 0.554 0.423; C -1.812 0.313 1.685; C -1.420 -1.051 1.740; C -1.814 -1.660 0.514; H -2.830 -0.822 -1.294; H -2.837 1.499 0.079; H -1.647 1.057 2.465; H -0.949 -1.556 2.584; H -1.649 -2.703 0.239; C 0.224 -2.070 -2.436; N 0.835 -1.153 -1.498; C 2.281 -1.147 -1.633; H 0.453 -1.796 -3.486; H 0.580 -3.110 -2.287; H -0.871 -2.071 -2.327; H 2.607 -0.786 -2.630; H 2.748 -0.496 -0.873; H 2.708 -2.160 -1.493; C 1.581 1.763 2.301; N 1.240 1.292 0.983; C 1.904 2.015 -0.086; H 1.326 2.833 2.440; H 2.664 1.655 2.511; H 1.036 1.182 3.061; H 1.545 1.662 -1.081; H 3.004 1.875 -0.086; H 1.698 3.103 -0.060", "run_times": ["ωB97X-D3(BJ) relaxations of a neutral species, with its vibrations, and its single points in four functionals and with spin–orbit coupling, and its ions at that structure, its Hartree–Fock orbitals and its dipole in small fields, in PySCF (29 atoms): 4,393 s on 16 vCPUs (AMD EPYC).", "ωB97X-D3(BJ) single points of a neutral and its cation, with the neutral's Hartree–Fock orbitals and G0W0 levels, in PySCF (29 atoms): 918 s on 16 vCPUs (Intel Xeon)."]}